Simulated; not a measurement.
{"formula": "Au4Zn3Al", "space_group": "I4/mmm", "property": "Bader charges", "method": {"name": "r²SCAN, with Bader's analysis of the density", "program": "our DFT code", "known_error": "In our tests on over 100 crystals, our DFT code's and VASP's mean charges of an element differed by 0.01 e in the median, and by about 0.3 e at most, in perchlorates, where our DFT code's match a calculation with all the electrons."}, "notes": ["A Bader charge is not an oxidation state: in a salt it's usually smaller, and in an alloy it also counts how the atoms share the space.", "Our own script averages the atoms' charges, and gives any maximum of the density on a bond between two like atoms of a non-metal or metalloid to those atoms.", "Electrons between the atoms, as in an electride, count as an atom's unless the density has a maximum there.", "The values leave out spin–orbit coupling."], "structure": {"cell": {"a": 4.493, "c": 12.437}, "sites": [["Au", "8g", 0, 0.5, 0.1238], ["Zn", "2a", 0, 0, 0], ["Zn", "4e", 0, 0, 0.2496], ["Al", "2b", 0, 0, 0.5]], "relaxed_in": "r²SCAN", "starting_structure": "a calculated one from the Alexandria database"}, "values": {"mean_charges_e": {"Au": -0.93, "Zn": 0.61, "Al": 1.87}, "mean_basin_volumes_Å3": {"Au": 21.2, "Zn": 11.3, "Al": 6.9}}, "ground_state": {"method": "r²SCAN", "program": "our DFT code", "energy_above_hull_meV_per_atom": 30, "magnetic_order": "none"}, "run_times": {"this_property": ["Our DFT code, r²SCAN single point with Bader charges (8 atoms, 800 k-points): 23 s on 4 vCPUs (AMD EPYC)."]}}